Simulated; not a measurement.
{"formula": "K3AuO", "space_group": "Pm-3m", "property": "relaxed structure and formation energy", "method": {"name": "r²SCAN+rVV10", "program": "our DFT code"}, "notes": ["The values with spin–orbit coupling rest on a further run, with no atom moved. All the others leave it out. In our tests on six compounds, our DFT code and VASP differed by 0.01 eV per atom on average in the coupling's effect on the formation energy.", "The hull is built from a list of measured and predicted phases of these elements, in the same method. Most of those were relaxed by a learned potential and then loosely by DFT, which in a few left the potential's cell as it was.", "In our tests the cohesive energies of 22 transition metals missed by 0.4 eV per atom on average, and a compound carries its elements' errors in proportion.", "The formation energy is relative to bcc K, fcc Au and O₂ molecules."], "caution": "Some of these results are doubtful; see the notes after them.", "structure": {"cell": {"a": 5.178}, "sites": [["K", "3c", 0, 0.5, 0.5], ["Au", "1a", 0, 0, 0], ["O", "1b", 0.5, 0.5, 0.5]], "relaxed_in": "r²SCAN+rVV10", "before_relaxation": {"source": "a calculated one from the Open Quantum Materials Database", "space_group": "I4/mcm", "cell": {"a": 7.43, "c": 10.599}, "sites": [["K", "4a", 0, 0, 0.25], ["K", "8h", 0.2265, 0.7265, 0], ["Au", "4b", 0, 0.5, 0.25], ["O", "4c", 0, 0, 0]]}}, "values": {"formation_energy_eV_per_atom": -0.806, "energy_above_hull_meV_per_atom": 31, "cohesive_energy_eV_per_atom": 2.69, "band_gap_eV": 0.64, "gap_is_direct": false, "least_direct_gap_eV": 0.71, "density_g_per_cm3": 3.95, "volume_Å3_per_atom": 27.76, "magnetic_order": "none", "formation_energy_with_spin_orbit_eV_per_atom": -0.779, "band_gap_with_spin_orbit_eV": 0.58, "least_direct_gap_with_spin_orbit_eV": 0.64, "dimensions_of_bonding": 3, "is_polar": false, "nearest_neighbours_Å": {"K–O": 2.59, "K–Au": 3.66}, "neighbours": {"K": "2 O at 2.59 Å (180° apart), 8 K at 3.66 Å and 4 Au at 3.66 Å", "Au": "12 K at 3.66 Å [cuboctahedron]", "O": "6 K at 2.59 Å [OK₆ octahedron]"}, "lowest_mixture_of_other_formulas": [{"formula": "K2O", "space_group": "Fm-3m", "share_of_atoms": 0.6, "formation_energy_eV_per_atom": -1.214, "structure_is_from": "the Materials Project"}, {"formula": "K3Au2", "space_group": "C2/c", "share_of_atoms": 0.2, "formation_energy_eV_per_atom": -0.233, "structure_is_from": "our own calculations"}, {"formula": "K2Au3", "space_group": "Immm", "share_of_atoms": 0.2, "formation_energy_eV_per_atom": -0.31, "structure_is_from": "the Materials Project"}], "energy_above_that_mixture_meV_per_atom": 31}, "measured": ["Measured at an unlisted temperature: a = 5.240 Å (Feldmann and Jansen, Zeitschrift für anorganische und allgemeine Chemie, 1995; COD 1510209). The relaxed volume is 3.5% smaller.", "Measured: volume 28.78 Å³/atom (diffraction)."], "notes_on_the_results": {"notes": ["DFT reaches this structure both by itself and after a learned potential has taken the relaxation's first steps. No distortion of lower symmetry was looked for, except any that an order of spins or orbitals brings, so the crystal may be unstable against one.", "With a gap as narrow as this crystal's, r²SCAN+rVV10 can put the wrong valley lowest, as it does in Ge.", "The crystal's relaxation began in space group I4/mcm with 10 atoms in the primitive cell, and ended within 0.03 Å of the higher symmetry of space group Pm-3m.", "Learned potentials relaxed some other structures of this formula and put them higher, and DFT didn't calculate them, so one may still be lower. The nearest is in space group P6_3/mmc, and is estimated to lie about 45 meV per atom higher.", "The relaxed crystal is itself among the listed phases, one from the Materials Project, and the Materials Project or the COD lists a sample in its space group.", "No moments survive from a start with parallel spins.", "The band gap is indirect, from Γ to X. The least direct gap lies at X.", "In our tests on compounds of Rh, Ir, Pd, Pt or Au with oxygen or a halogen, so narrow a gap in r²SCAN+rVV10 was typically 45 to 65% narrower than HSE06's, which may itself be too wide."], "on_the_method": {"known_error": "On compounds with a large volume per atom in our tests, it missed measured formation enthalpies by 0.06 eV per atom and volumes by 1.7% on average. Its competing phases and elements may have used any of our builds. Put on one zero, their energies agreed within 0.13 meV per atom in nine of ten, but about one magnetic run in fifty ended in another state."}}, "run_times": {"relaxation_and_ground_state": ["The learned potential PET-MAD, first guess at the structure, which DFT may not use (10 atoms): 16 s on 4 vCPUs (AMD EPYC).", "Our DFT code, r²SCAN+rVV10 single point, 6 runs: from 6 s (5 atoms, 5×5×5 k-mesh) to 17 s (10 atoms, 3×3×3 k-mesh, spin-polarised) on 4 vCPUs (Intel Xeon), summing to 60 s.", "Our DFT code, r²SCAN+rVV10 relaxation, 3 runs: from 7 s (5 atoms, 128 k-points, 2 steps) to 16 s (10 atoms, 3×3×3 k-mesh, 6 steps) on 4 vCPUs (Intel Xeon), summing to 35 s.", "Our DFT code, r²SCAN+rVV10 relaxation (10 atoms, 5×5×5 k-mesh, 2 steps): 5 s on 16 vCPUs (Intel Xeon).", "Our DFT code, r²SCAN+rVV10 single point with band energies, 2 runs (5 atoms, 256 k-points): 9 s (bands at 6 k-points) and 13 s (bands at 45 k-points) on 4 vCPUs (Intel Xeon).", "Our DFT code, r²SCAN+rVV10+SOC single point with band energies (5 atoms, 5×5×5 k-mesh, bands at 9 k-points): 13 s on 4 vCPUs (Intel Xeon).", "Together these used 11 vCPU-minutes."]}}